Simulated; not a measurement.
{"formula": "Li3Nb7O19", "space_group": "P6_3/m", "property": "band gap", "method": {"name": "HSE06, without phonons or spin–orbit coupling, but for the values that name the coupling", "program": "dft", "known_error": "In our tests on 25 oxides of early transition metals to which it gave 2 to 4 eV, HSE06 missed the measured gap, mostly an edge of absorption, by 0.4 eV on average, and was usually too wide."}, "structure": {"cell": {"a": 6.251, "c": 19.899}, "sites": [["Li", "6g", 0.5, 0, 0], ["Nb", "2b", 0, 0, 0], ["Nb", "12i", 0.0284, 0.3344, 0.155], ["O", "4e", 0, 0, 0.1642], ["O", "4f", "1/3", "2/3", 0.1402], ["O", "6h", 0.0753, 0.3642, 0.25], ["O", "12i", 0.0581, 0.291, 0.0547], ["O", "12i", 0.0897, 0.4235, 0.6495]], "relaxed_in": "r²SCAN", "starting_structure": "a calculated one from the Materials Project"}, "values": {"band_gap_eV": 3.59, "gap_type": "indirect", "valence_top_at": "Γ", "conduction_bottom_at": "M", "least_direct_gap_eV": 3.78, "least_direct_gap_at": "M", "band_gap_with_spin_orbit_eV": 3.56}, "ground_state": {"method": "r²SCAN", "program": "dft", "energy_above_hull_meV_per_atom": 85, "band_gap_eV": 2.63, "magnetic_order": "none"}, "notes_on_the_results": {"notes": ["The gap with spin–orbit coupling is HSE06's, less the 0.03 eV that the coupling takes from the gap in r²SCAN on this structure."]}, "run_times": {"this_property": ["HSE06 single point with band energies (58 atoms, 32 k-points, bands at 3 k-points): 62 s on 32 vCPUs (AMD EPYC).", "r²SCAN+SOC single point with band energies (58 atoms, 32 k-points, with a search for the band edges over many further k-points): 47 s on 16 vCPUs (AMD EPYC).", "Together these used 46 vCPU-minutes.", "Of these, the runs added for a study of the band edges with spin–orbit coupling (methods run: r²SCAN+SOC) used 13 vCPU-minutes.", "A calculation may also rest on runs that weren't added for it."]}}